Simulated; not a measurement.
{"formula": "C12H12CoO6", "space_group": "P2_1/c", "property": "orbital make-up of the electronic states", "method": {"name": "r²SCAN+rVV10, with Löwdin's projections of the states", "program": "our DFT code", "known_error": "In our tests on 61 crystals, our DFT code and VASP agreed within 0.05 eV on a centre and 1 point on a share nine times in ten, but another choice of orbitals often changes a share by 10 to 60% of itself, and typically moves a centre by 0.1 eV, or by 0.3 for an early metal's d and 0.7 for a metal's p."}, "notes": ["Our DFT code projects the states on free atoms' orbitals, made orthogonal by Löwdin's method, and our own script averages over energy, so counts and shares are approximate.", "A shell's centre is the mean energy of the middle 80% of its filled states, over all its element's atoms, and its marks are the means around their 10% and 90% points. Its count includes its share of the bonds, so a formally empty shell has one too.", "Energies are from the valence-band top, and states are counted down to −12 eV. A shell may have gaps between its marks, so its centre is a mean and needn't be a level. Weight in a distant band can pull a mark far out, and the centre too.", "The shares of the highest filled and the lowest empty state are means over any states that are degenerate with them. Those within 0.3 eV can differ, since a flatter band nearby can outweigh that state.", "The rest of the states lies in shells that aren't named, such as most elements' outer s, or in no orbital, as between the atoms. Most metals' empty p shells aren't projected on, so their neighbours' counts and shares take in part of that weight.", "The remaining notes are on the crystal's structure and ground state.", "Without a U, the gap in r²SCAN+rVV10 of a compound with moments on an open d shell can be several times too narrow.", "r²SCAN+rVV10 can choose the wrong magnetic order, or give one to a crystal that really has none."], "caution": "Some of these results are doubtful; see the notes after them.", "values": {"filled_shells": {"Co 3d": {"electrons_per_atom": 7.2, "centre_eV": -1.9, "lower_mark_eV": -5.3, "upper_mark_eV": -0.1}, "H 1s": {"electrons_per_atom": 0.6, "centre_eV": -7.29, "lower_mark_eV": -10.5, "upper_mark_eV": -4.4}, "C 2p": {"electrons_per_atom": 2.6, "centre_eV": -5.97, "lower_mark_eV": -10.1, "upper_mark_eV": -2.3}, "O 2p": {"electrons_per_atom": 4.9, "centre_eV": -5.07, "lower_mark_eV": -9.1, "upper_mark_eV": -2.1}}, "shares_within_0.3_eV_of_the_valence_band_top_percent": {"Co 3d": 90, "O 2p": 7, "C 2p": 2, "the rest": 1}, "shares_within_0.3_eV_of_the_conduction_band_bottom_percent": {"C 2p": 81, "O 2p": 12, "Co 3d": 3, "H 1s": 1, "the rest": 3}, "shares_of_the_highest_filled_state_percent": {"Co 3d": 85, "O 2p": 12, "C 2p": 1, "the rest": 1}, "shares_of_the_lowest_empty_state_percent": {"C 2p": 78, "O 2p": 11, "Co 3d": 8, "the rest": 3}, "other_spins_edge_below_the_valence_band_top_eV": 0.69, "other_spins_edge_above_the_conduction_band_bottom_eV": 0.06, "top_and_bottom_have_opposite_spins": false}, "structure": {"cell": {"a": 12.81, "b": 6.241, "c": 7.226, "beta": 92.92}, "sites": [["Co", "2a", 0, 0, 0], ["H", "4e", 0.0731, 0.1216, 0.6245], ["H", "4e", 0.081, 0.1083, 0.4089], ["H", "4e", 0.2429, 0.0771, 0.1129], ["H", "4e", 0.297, 0.6094, 0.2086], ["H", "4e", 0.3657, 0.2169, 0.4623], ["H", "4e", 0.4592, 0.6549, 0.1498], ["C", "4e", 0.1453, 0.7499, 0.7531], ["C", "4e", 0.2532, 0.7424, 0.6939], ["C", "4e", 0.2941, 0.5618, 0.6264], ["C", "4e", 0.399, 0.535, 0.5641], ["C", "4e", 0.4251, 0.1594, 0.9792], ["C", "4e", 0.4763, 0.6941, 0.5836], ["O", "4e", 0.0764, 0.2084, 0.5131], ["O", "4e", 0.0881, 0.5829, 0.7377], ["O", "4e", 0.114, 0.5747, 0.3181]], "relaxed_in": "r²SCAN+rVV10", "starting_structure": "a measured one from the Crystallography Open Database"}, "ground_state": {"method": "r²SCAN+rVV10", "program": "our DFT code", "energy_above_hull_meV_per_atom": 164, "magnetic_order": "ferromagnetic", "kind_of_order_is_decided_in_this_method": false}, "notes_on_the_results": {"notes": ["What a shell has below the lowest energy that is counted, as in the 2s bands of N, O and F, is left out, so its count can be short. That limit may run through a band here, so the marks and centres of H 1s and C 2p may depend on it.", "The remaining notes are on the crystal's structure and ground state.", "Its volume ends 6% smaller than in the measured structure from which it began.", "The magnetic order is undecided, since the lowest states are too close to rank with confidence."]}, "run_times": {"this_property": ["Our DFT code, r²SCAN+rVV10 single point with density of states (62 atoms, 48 k-points, 360-point k-mesh for the density of states, spin-polarised): 3.6 min on 16 vCPUs (AMD EPYC)."]}}